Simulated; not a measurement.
{"formula": "Cs2TlCuBr5", "space_group": "Cmc2_1", "property": "magnetic ground state among collinear orders", "method": {"name": "r²SCAN+U+rVV10 (U = 3 eV on Cu)", "program": "dft", "known_error": "It can choose the wrong order, or give one to a crystal that really has none, and on three antiferromagnets of divalent Cu in our tests, r²SCAN with a U made the strongest coupling 1.3 to 1.9 times the measured one. Its competing phases and elements may have used any of our builds. Put on one zero, their energies agreed within 0.13 meV per atom in nine of ten, but about one magnetic run in fifty ended in another state."}, "notes": ["The moments are spins alone, and a site's is that within a sphere whose radius is about 0.4 of its atom's shortest bond.", "A label such as Br1 counts that element's sites, in the structure's order.", "The values with spin–orbit coupling rest on a further run, with no atom moved and the spins started along c. All the others leave it out."], "caution": "Some of these results are doubtful; see the notes after them.", "structure": {"cell": {"a": 4.461, "b": 19.55, "c": 14.842}, "sites": [["Cs", "4a", 0, 0.1172, 0], ["Cs", "4a", 0, 0.1352, 0.3577], ["Tl", "4a", 0, 0.1901, 0.6657], ["Cu", "4a", 0, 0.4497, 0.2867], ["Br", "4a", 0, 0.036, 0.7059], ["Br", "4a", 0, 0.3022, 0.0301], ["Br", "4a", 0, 0.323, 0.3133], ["Br", "4a", 0, 0.3382, 0.6774], ["Br", "4a", 0, 0.4911, 0.9268]], "relaxed_in": "r²SCAN+U+rVV10 (U = 3 eV on Cu)", "starting_structure": "a calculated one from the Alexandria database"}, "values": {"magnetic_order": "antiferromagnetic", "kind_of_order_is_decided_in_this_method": true, "net_moment_μB_per_formula_unit": 0.0, "site_moments_μB": {"Tl": [0.2, -0.2], "Cu": [0.1, -0.1], "Br1": [0.11, -0.11], "Br2": [0.14, -0.14], "Br3": [0.09, -0.09], "Br4": [0.1, -0.1]}, "with_spin_orbit": {"sizes_of_spin_moments_μB": {"Tl": 0.2}}, "without_it_on_the_same_k_points": {"sizes_of_spin_moments_μB": {"Tl": 0.2}}, "list_of_orders": [{"order": "the ground state's order (spins opposed in all of the Tl–Tl pairs at 8.09 Å and all at 10.03 Å)", "energy_meV_per_magnetic_atom": -3.4}, {"order": "spins opposed in half of the Tl–Tl pairs at 8.09 Å and all at 10.03 Å", "energy_meV_per_magnetic_atom": -2.3}, {"order": "spins opposed in all of the Tl–Tl pairs at 8.09 Å and none at 10.03 Å", "energy_meV_per_magnetic_atom": -1.9}, {"order": "spins opposed in none of the Tl–Tl pairs at 8.09 Å and all at 10.03 Å", "energy_meV_per_magnetic_atom": -1.0}, {"order": "parallel spins", "energy_meV_per_magnetic_atom": 0}]}, "ground_state": {"method": "r²SCAN+U+rVV10", "program": "dft", "energy_above_hull_meV_per_atom": 76}, "notes_on_the_results": {"notes": ["By their coarse meshes of k-points, the list's energies can be several meV off.", "Spins are parallel out to 8.92 Å, and opposed in all of the Cu–Cu pairs at 10.03 Å and in all at 11.00 Å. The spins form (010) layers 2.0 to 7.8 Å apart, two up and two down.", "This is the lowest state found from 12 collinear starts. The list's distances and energies, per Cu, are from rougher runs with fewer k-points, on the structure relaxed from parallel spins. With the full k-points, and relaxed only where that promised a gain, this state lies 3.5 meV per Cu below parallel spins. Relaxing this order promised next to no gain, so its structure is the one to which the parallel start relaxed. The list leaves out further states, from −1.0 up.", "The ground state's band edges weren't searched for again with spin–orbit coupling, so its gap with that may be too wide.", "Where a spin is spread over several atoms, as here, the gap in r²SCAN+U+rVV10 was mostly from a tenth to nearly all of HSE06's in our tests."]}}